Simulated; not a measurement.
{"formula": "Ca3CoRhO6", "space_group": "P-1", "property": "Bader charges", "method": {"name": "r²SCAN+U (U = 2.3 eV on Co), with Bader's analysis of the density", "program": "our DFT code", "known_error": "In our tests on over 100 crystals, our DFT code's and VASP's mean charges of an element differed by 0.01 e in the median, and by about 0.3 e at most, in perchlorates, where our DFT code's match a calculation with all the electrons."}, "notes": ["A Bader charge is not an oxidation state: in a salt it's usually smaller, and in an alloy it also counts how the atoms share the space.", "Our own script averages the atoms' charges, and gives any maximum of the density on a bond between two like atoms of a non-metal or metalloid to those atoms.", "The remaining notes are on the crystal's structure and ground state.", "r²SCAN+U can choose the wrong magnetic order, or give one to a crystal that really has none.", "With a U, an order of the d orbitals can distort a crystal far more than it really does."], "caution": "The crystal's structure or ground state is in some doubt; see the notes after the results.", "structure": {"cell": {"a": 6.339, "b": 6.419, "c": 6.425, "alpha": 91.47, "beta": 91.88, "gamma": 91.81}, "sites": [["Ca", "2i", 0.1174, 0.385, 0.7482], ["Ca", "2i", 0.2503, 0.8861, 0.6136], ["Ca", "2i", 0.383, 0.7523, 0.1144], ["Co", "2i", 0.2489, 0.2571, 0.2446], ["Rh", "1a", 0, 0, 0], ["Rh", "1h", 0.5, 0.5, 0.5], ["O", "2i", 0.0376, 0.7015, 0.9084], ["O", "2i", 0.0896, 0.9581, 0.2945], ["O", "2i", 0.2039, 0.5509, 0.4152], ["O", "2i", 0.2954, 0.0846, 0.9482], ["O", "2i", 0.4114, 0.2058, 0.5439], ["O", "2i", 0.4631, 0.592, 0.7981]], "relaxed_in": "r²SCAN+U (U = 2.3 eV on Co)", "starting_structure": "a calculated one from the Materials Project"}, "values": {"mean_charges_e": {"Ca": 1.59, "Co": 1.34, "Rh": 1.48, "O": -1.26}, "mean_basin_volumes_Å3": {"Ca": 11.4, "Co": 10.3, "Rh": 10.1, "O": 12.7}}, "ground_state": {"method": "r²SCAN+U", "program": "our DFT code", "energy_above_hull_meV_per_atom": 20, "magnetic_order": "antiferromagnetic", "kind_of_order_is_decided_in_this_method": false}, "notes_on_the_results": {"notes": ["The remaining notes are on the crystal's structure and ground state.", "The crystal's structure is within 0.1 Å of space group C2/c.", "The crystal's relaxation began in space group R-3c with 22 atoms in the primitive cell, and didn't keep that symmetry.", "The magnetic order is undecided, since the lowest states are too close to rank with confidence.", "The crystal has moments on Rh, which has no U, and in our tests on such compounds the gap in r²SCAN+U was typically a third of HSE06's.", "The ground state leaves out spin–orbit coupling, which is strong on Rh, and can change or remove the moments, and with them the order and any gap."]}, "run_times": {"this_property": ["Our DFT code, r²SCAN+U single point with Bader charges (44 atoms, 72 k-points, spin-polarised): 3.0 min on 16 vCPUs (AMD EPYC)."]}}